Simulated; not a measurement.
{"material": "I4/mcm Ta₂B(001) on Fd-3m SrPd₂(100)", "family": "joints between two conductors", "design": {"substrate": "SrPd2", "film": "Ta2B", "fit": 1}, "method": "One abrupt interface between two stoichiometric slabs in vacuum, at 0 K, with the film strained to the substrate. Each crystal was relaxed beforehand in r²SCAN+rVV10 in VASP. The learned potential PET-MAD ranked its faces and endings, and with D3 chose the arrangement, and but for a ferromagnet set the film's thinning and inner displacements and each slab's far face, which DFT holds as they are. r²SCAN+rVV10 in our DFT code (PAW, 480 eV, dipole correction) relaxed up to 6 Å on each side of the interface, and the same atoms of each slab alone, for up to three pairs of endings. The values are those of the pair with the highest work of separation less what its two cuts cost in the potential.", "check_against_measurements": {"summary": "The works were compared with published values for 30 pairs. The 6 pairs of solid elements, whose values rest on estimated surface energies, were 0.27 J/m² off (root mean square), but the 24 of a metal on a carbide, nitride or boride, mostly measured as liquid drops and then raised by 28% (the median by which the solid metals' calculated surface energies exceed their liquids' measured surface tensions), were 1.3 J/m² too high on average, and their differences hardly beat predicting none (1.15 against 1.26 J/m²). The work functions of 41 faces, nearly all of elements, were 0.31 eV off, and 0.11 eV too low on average. Works between other compounds, and the distance, are unchecked. About a fifth of the library was added after this comparison: most of its magnets, ordered alloys and semimetals, every crystal of over 24 atoms, and those with Pr, Nd or a noble gas.", "properties": {"work of separation": {"bar": "missed, with an error in a change of 1.18 J/m², against a bar of 0.45 and 1.44 for predicting no change", "least_change_taken_as_resolved": "1.45 J/m²"}, "contact potential": {"bar": "missed, with an error in a change of 0.41 eV, against a bar of 0.30 and 0.82 for predicting no change", "least_change_taken_as_resolved": "0.45 eV"}}}, "known_limit": "Where a line on other endings gives only their values, their warnings weren't printed. Such an ending may have a field, charge in its bands, next to no gap or rearranged atoms, as about half of those in a test of junctions did.", "warnings": ["Nothing tests whether the two crystals would react, or whether this interface could be grown. Other faces, endings or oxygen contents can give very different values."], "substrate": {"formula": "SrPd2", "space_group": "Fd-3m", "lattice_lengths_A": [7.834, 7.834, 7.834], "face": "(100)", "cells_in_the_ending": 1, "outer_planes_before_relaxing": "Pd₂, Sr at 1.0 Å, Pd₂ at 2.0 Å, Sr at 2.9 Å", "bare_work_function_eV": 3.85}, "film": {"formula": "Ta2B", "space_group": "I4/mcm", "lattice_lengths_A": [5.768, 5.768, 4.861], "face": "(001)", "cells_in_the_ending": 1, "outer_planes_before_relaxing": "Ta₄, B₂ at 1.2 Å, Ta₄ at 2.4 Å", "bare_work_function_eV": 5.17}, "fit": "1 cell of Ta₂B(001) on 1 of SrPd₂(100), with [100] along [011], in 30.7 Å² and 48 atoms; the film is strained by −4.0% and −4.0% in the plane and +3.4% along its normal", "values": {"work_of_separation_J_per_m2": 3.36, "shortest_distance_across_A": 2.58, "contact_potential_eV": 1.33}, "standard_errors": {"work_of_separation_J_per_m2": 0.07, "contact_potential_eV": 0.09, "shortest_distance_across_A": 0.02}, "definitions": {"work_of_separation_J_per_m2": "The energy to part the interface into two relaxed slabs, with the film still strained.", "shortest_distance_across_A": "The shortest distance between an atom of the substrate and one of the film.", "contact_potential_eV": "The film's work function less the substrate's, on the bare faces that join.", "standard_errors": "Rough allowances for tied endings, a field in a slab or charge in r²SCAN's bands. They aren't statistical, and leave out the method's own error."}, "search": ["the learned potential PET-MAD, with D3's dispersion, relaxed 72 placings of 9 pairs of endings, and has a work of separation of 3.54 J/m² for this one", "SrPd₂ ends, before relaxing and in one cell of its face, in Pd₂, Sr at 1.0 Å, Pd₂ at 2.0 Å, Sr at 2.9 Å", "Ta₂B ends, before relaxing and in one cell of its face, in Ta₄, B₂ at 1.2 Å, Ta₄ at 2.4 Å"], "other_endings": ["in the same DFT with Ta₂B ending in B, Ta₄ at 1.2 Å, B₂ at 2.4 Å, which ranks 0.04 J/m² behind: contact potential +1.50 eV and work of separation 3.22 J/m²", "in the same DFT with Ta₂B ending in B₂, Ta₄ at 1.2 Å, B₂ at 2.4 Å, which ranks 0.40 J/m² behind: contact potential +1.69 eV and work of separation 2.99 J/m²", "another pair of endings ties with the first, in this ranking or in the potential's alone, so its values could have come first"], "bonding": "shortest distance across 2.58 Å (Ta–Pd, the film's atom first); contacts within 1.17 times their covalent radii and 0.7 Å of both atoms' shortest: Ta–Pd 19.6 per nm² at 2.58–2.85 Å, Ta–Sr 3.3 per nm² at 3.30 Å", "structure": {"cell_A": [[5.539, 0.0, 0.0], [0.0, 5.539, 0.0], [0.0, 0.0, 38.4]], "symbols": "Sr Pd Pd Sr Pd Pd Sr Pd Pd Sr Pd Pd Sr Pd Pd Sr Pd Pd B B Ta Ta Ta Ta B B Ta Ta Ta Ta B B Ta Ta Ta Ta B B Ta Ta Ta Ta B B Ta Ta Ta Ta", "substrate_atoms": 18, "positions_from_the_learned_potential_A": [[5.54, 0.0, 7.39], [1.42, 2.77, 8.49], [4.11, 2.77, 8.49], [2.77, 0.0, 9.54], [0.0, 4.17, 10.38], [0.0, 1.38, 10.38], [2.77, 2.77, 11.42], [4.16, 0.0, 12.36], [1.38, 0.0, 12.36], [0.0, 2.76, 13.37], [2.77, 1.4, 14.31], [2.77, 4.17, 14.31], [0.0, 5.5, 15.26], [1.42, 2.8, 16.26], [4.17, 2.8, 16.24], [2.77, 0.04, 17.26], [0.0, 4.06, 18.31], [0.05, 1.33, 18.06], [0.07, 4.02, 31.01], [2.84, 1.25, 31.0], [3.78, 4.95, 30.29], [1.9, 3.08, 30.29], [4.67, 2.18, 30.29], [1.01, 0.31, 30.29], [2.84, 1.25, 29.09], [0.07, 4.02, 29.09], [1.01, 2.19, 27.78], [4.67, 0.31, 27.78], [1.9, 4.96, 27.78], [3.78, 3.08, 27.78], [0.07, 4.02, 26.48], [2.84, 1.25, 26.48], [3.76, 4.93, 25.27], [1.91, 3.1, 25.27], [4.69, 2.17, 25.27], [0.98, 0.32, 25.27], [2.84, 1.25, 24.07], [0.07, 4.02, 23.99], [1.02, 2.18, 22.76], [4.67, 0.33, 22.78], [1.92, 4.96, 22.77], [3.76, 3.08, 22.77], [0.08, 4.01, 21.55], [2.83, 1.26, 21.46], [3.81, 4.96, 20.32], [1.85, 3.08, 20.18], [4.62, 2.23, 20.27], [1.04, 0.28, 20.29]], "relaxed_positions_A": [[5.54, 0.0, 7.39], [1.42, 2.77, 8.49], [4.11, 2.77, 8.49], [2.77, 0.0, 9.54], [0.0, 4.17, 10.38], [0.0, 1.38, 10.38], [2.77, 2.77, 11.42], [4.16, 0.0, 12.36], [1.38, 0.0, 12.36], [0.0, 2.75, 13.35], [2.78, 1.38, 14.32], [2.77, 4.15, 14.3], [0.0, 5.5, 15.25], [1.43, 2.77, 16.26], [4.17, 2.78, 16.23], [2.78, -0.02, 17.3], [0.02, 4.07, 18.34], [0.06, 1.36, 18.09], [0.06, 4.03, 31.06], [2.83, 1.26, 31.06], [3.77, 4.97, 30.35], [1.89, 3.1, 30.35], [4.66, 2.2, 30.35], [1.0, 0.33, 30.35], [2.83, 1.26, 29.15], [0.06, 4.03, 29.15], [1.0, 2.2, 27.84], [4.66, 0.32, 27.84], [1.89, 4.97, 27.84], [3.77, 3.09, 27.84], [0.06, 4.03, 26.54], [2.83, 1.26, 26.54], [3.75, 4.94, 25.33], [1.9, 3.12, 25.33], [4.68, 2.19, 25.33], [0.97, 0.34, 25.33], [2.83, 1.26, 24.12], [0.06, 4.03, 24.01], [1.01, 2.18, 22.82], [4.66, 0.35, 22.84], [1.92, 4.97, 22.85], [3.74, 3.09, 22.84], [0.07, 4.02, 21.61], [2.82, 1.28, 21.45], [3.8, 4.95, 20.38], [1.85, 3.13, 20.28], [4.64, 2.24, 20.32], [0.99, 0.3, 20.36]], "largest_force_eV_per_A": 0.033}, "run_times": ["structure search with the learned potential PET-MAD and D3 (48 atoms): 150 s on 16 vCPUs (AMD EPYC).", "r²SCAN+rVV10 relaxation of a slab in our DFT code, 7 runs (18 to 48 atoms): 21 to 454 s each on 16 vCPUs (AMD EPYC).", "r²SCAN+rVV10 single point of a slab in our DFT code, 7 runs (18 to 48 atoms): 12 to 226 s each on 16 vCPUs (AMD EPYC, Intel Xeon)."]}